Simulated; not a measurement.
{"formula": "Zn2SnSe4", "space_group": "I-4", "property": "point defect", "of": {"defect": "Se on Zn's site", "site": ["Zn", "2c", 0, 0.5, 0.25]}, "method": {"name": "r²SCAN+rVV10 supercell at one k-point, searched from several starting structures in PBEsol, corrected for its size, and set against HSE06's band edges", "program": "VASP 6.6.1, with our DFT code for the band edges and the permittivity, and pydefect 0.10.1 for the correction"}, "notes": ["Charges from +4 to −2 were calculated, in a supercell of 56 atoms whose images lie 11.2 Å apart. There, at one mean-value k-point, away from Γ, VASP relaxed 25 defect structures with PBEsol, and then, with r²SCAN+rVV10, the best at each charge that the defect held. A relaxation stops, often at its first step in the second functional, once it is predicted to gain under 4 meV more in the first or 8 meV in the second, and that gain is counted. One that runs out of steps may have up to 50 meV left. The size correction (after Kumagai and Oba) uses a static permittivity of 10.3 to 10.5 by axis. Of two sites it is on the one that is lowest at a charge of +4, by 0.10 eV in PBEsol. Its other charges were started only there, and on another site its levels may differ.", "The remaining notes are on the crystal's structure and ground state.", "The gap in r²SCAN+rVV10 is typically 20 to 30% too narrow, by our tests.", "With spin–orbit coupling a gap in r²SCAN+rVV10 is usually too narrow, so it needn't be nearer the real one than the gap without."], "caution": "Some of these results are doubtful; see the notes after them.", "values": {"host_band_gap_eV": 1.77, "stable_charges": [2, 1, 0, -1, -2], "transition_levels": [{"charges": "+2/+1", "above_valence_band_eV": 0.21, "below_conduction_band_eV": 1.56}, {"charges": "+1/0", "above_valence_band_eV": 0.63, "below_conduction_band_eV": 1.14}, {"charges": "0/-1", "above_valence_band_eV": 1.4, "below_conduction_band_eV": 0.37}, {"charges": "-1/-2", "above_valence_band_eV": 1.57, "below_conduction_band_eV": 0.2}], "formation_energy_with_fermi_level_at_valence_band_top_eV": {"+2": 0.71, "+1": 0.92, "0": 1.55, "-1": 2.95, "-2": 4.53}, "formation_energy_with_fermi_level_in_mid_gap_eV": 1.55, "growth_for_these_energies": {"favours_the_defect": "most", "chemical_potentials_from_elements_at_0_K_eV": {"Se": 0.0, "Zn": -1.66}, "in_equilibrium_with": ["the phases into which the crystal would decompose, in its place", "elemental Se", "solid ZnSe from the Materials Project"]}, "opposite_growth": {"chemical_potentials_from_elements_at_0_K_eV": {"Se": -0.37, "Zn": -1.28}, "in_equilibrium_with": ["the phases into which the crystal would decompose, in its place", "solid SnSe₂ from the Materials Project", "solid ZnSe from the Materials Project", "solid SnSe from the Materials Project"], "adds_to_formation_energy_eV": 0.75}, "unpaired_electrons": {"+2": 0, "+1": 1, "0": 0, "-1": 1, "-2": 0}, "capture_of_a_carrier": {"charge_before": 1, "captures": "electron", "zero_phonon_line_eV": 1.14, "relaxation_energy_eV": 0.36, "mean_phonon_energy_meV": 23, "huang_rhys_factor": null, "classical_barrier_to_nonradiative_capture_eV": 0.42, "emission_peak_if_radiative_eV": 0.78, "emission_width_at_300_K_eV": 0.33}}, "structure": {"cell": {"a": 5.586, "c": 11.244}, "sites": [["Zn", "2a", 0, 0, 0], ["Zn", "2c", 0, 0.5, 0.25], ["Sn", "2b", 0, 0, 0.5], ["Se", "8g", 0.2277, 0.2586, 0.8634]], "relaxed_in": "r²SCAN+rVV10", "starting_structure": "a calculated one from the Alexandria database"}, "ground_state": {"method": "r²SCAN+rVV10", "program": "our DFT code", "energy_above_hull_meV_per_atom": 27, "magnetic_order": "none"}, "notes_on_the_results": {"notes": ["Aligned by the mean electrostatic potential, HSE06's valence-band top lies 0.29 eV below r²SCAN+rVV10's, and its conduction-band bottom 0.23 eV above r²SCAN+rVV10's, whose gap is 1.25 eV with the supercell's settings. These values leave out spin–orbit coupling, which narrows the ground state's gap by 0.11 eV. Unless it is said below, a deep level stays put while those edges move, so its depth changes by that edge's shift.", "At a charge of +2, it has 4 Se at 2.52 to 2.71 Å, where Zn had 4 Se at 2.45 Å. At a charge of +1, with one unpaired electron and 79% of the atoms' spin on two Se, it has 3 Se at 2.52 to 2.66 Å, where Zn had 4 Se at 2.45 Å (of which 1 Se is now 3.10 Å away), and lies 0.6 Å off the site. At a charge of 0, it has 3 Se at 2.51 to 2.65 Å, where Zn had 4 Se at 2.45 Å (of which 1 Se is now 3.41 Å away), and lies 0.8 Å off the site. At a charge of −1, with one unpaired electron and 75% of the atoms' spin on two Se, it has 3 Se at 2.58 to 3.00 Å and 1 Sn at 2.87 Å, where Zn had 4 Se at 2.45 Å (of which 1 Se is now 3.35 Å away), and lies 1.1 Å off the site. At a charge of −2, it has 2 Se at 2.62 to 2.67 Å, 1 Sn at 2.66 Å and 1 Zn at 3.13 Å, where Zn had 4 Se at 2.45 Å (of which 2 Se are now 3.29 to 3.36 Å away), and lies 1.3 Å off the site, and one Se atom has moved 0.8 Å away from the defect's site.", "These energies put the crystal 27 meV per atom above its competing phases of other formulas, which is within the functional's error, so it is taken as level with them, which narrows the chemical potentials' range or fixes them.", "At a charge of +1 the defect can capture an electron from the conduction-band bottom, which frees 1.14 eV. The atoms then move, by 10.7 amu^½ Å in mass-weighted distance, and give 0.36 eV to phonons, so the emission peaks at 0.78 eV. Of that relaxation, 0.06 eV is the correction for the cell's size, mostly for the ions' polarisation beyond it. The motion and its forces are only those within the cell. By the forces that set off that motion, the phonons' mean energy is 23 meV, and so the Huang–Rhys factor is 16. That makes the band 0.21 eV wide at half its height in the cold, and 0.33 eV at 300 K. The two states' parabolas cross 0.42 eV up, which is the classical barrier to capture without light. Any error in HSE06's gap passes into these energies. Stiff modes rule the phonons' mean energy, and far softer ones the atoms' motion, so that Huang–Rhys factor can't be trusted. In our tests in GaN, this method's emission peaks were 0.15 to 0.9 eV too low.", "That near the valence-band top, and at so high a charge, (+2/+1) may not lie in the gap at all, given the error of the correction for the cell's size. That near the conduction-band bottom, and at so high a charge, (−1/−2) may not lie in the gap at all, given the error of the correction for the cell's size.", "The level (+2/+1) lies inside r²SCAN's own valence band, and would leave the gap if it moved with that edge to HSE06's. The level (−1/−2) lies inside r²SCAN's own conduction band, and would leave the gap if it moved with that edge to HSE06's. The charge −1 is stable by only 0.08 eV, which is within this method's error, so it may not be stable at all. Only the nearest neighbours are listed, so longer bonds may be left out.", "Another form of this crystal is 2 meV per atom lower, so this one may be unstable to a distortion that this supercell can't hold."], "on_the_method": {"known_error": "This sort of defect wasn't checked systematically, but donors' levels deeper than 0.1 eV were 0.4 eV from measured ones on average, and anion vacancies' 0.6 eV; formation energies were 0.5 eV off for Schottky and Frenkel pairs, nearly all in halides, and a like calculation of neutral oxygen vacancies was 0.8 eV off."}}, "run_times": {"this_property": ["Our DFT code, r²SCAN single point, 2 runs (7 atoms): 6 s (4×4×4 k-mesh) and 11 s (245 k-points) on 4 vCPUs (AMD EPYC).", "Our DFT code, r²SCAN single point with band energies, 3 runs (7 atoms): from 7 s (4×4×4 k-mesh, bands at 3 k-points) to 11 s (4×4×4 k-mesh, bands at 49 k-points) on 4 vCPUs (AMD EPYC), summing to 26 s.", "Our DFT code, HSE06 single point with band energies (7 atoms, 5×5×5 k-mesh, bands at 2 k-points): 86 s on 16 vCPUs (AMD EPYC).", "Our DFT code, r²SCAN DFPT Γ-point phonons, permittivity and Born charges with their ground state (7 atoms, 128 k-points, further k-points of its own for the field's response): 49 s on 16 vCPUs (AMD EPYC).", "pydefect, finite-size charge corrections, 25 runs: 2 to 3 s each on 4 vCPUs (AMD EPYC), summing to 54 s.", "Its runs, timed or not, include those on the perfect crystal, and any on an element, but not those behind its hull of competing phases."]}}